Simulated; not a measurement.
{"formula": "RhPd8Ag2", "space_group": "C2/m", "property": "electric field gradients and quadrupole couplings", "method": {"name": "r²SCAN", "program": "our DFT code", "known_error": "In our tests on 74 crystals, none a known magnet or with a U, 83 quadrupole couplings lay typically 10% from the measured ones, but small ones can be far off, and in four salts with nearly degenerate d orbitals Fe's Mössbauer splittings were mostly 1.6 to 3 times too large."}, "notes": ["The gradients are for atoms at rest. Vzz is the tensor's principal value of largest size. A coupling is the size of eQVzz/h, for the isotope's tabulated quadrupole moment Q (Stone, IAEA, INDC(NDS)-0833, 2021). A site's number counts its element's sites in the structure's order.", "The gradients are those of the magnetic state, whose order, uneven filling of the orbitals or slight distortion can give a site a gradient or an asymmetry that the structure's symmetry forbids. Where it makes a site's atoms differ, the largest is given. An NQR line leaves out the hyperfine field of that order, which would split it.", "The remaining notes are on the crystal's structure and ground state.", "r²SCAN can give a metal moments that are too large, or that the real one lacks, and can choose the wrong order."], "caution": "Some of these results are doubtful; see the notes after them.", "values": {"sites": {"Rh": {"Vzz_1e21_V_per_m2": 1.37, "asymmetry": 0.74}, "Pd1": {"Vzz_1e21_V_per_m2": 1.46, "asymmetry": 0.61, "Vzz_axis": "along its bonds to Pd and Rh", "isotope": "105Pd", "quadrupole_coupling_size_MHz": 23.4, "highest_NQR_line_MHz": 6.59}, "Pd2": {"Vzz_1e21_V_per_m2": 1.43, "asymmetry": 0.71, "Vzz_axis": "along a (along its bonds to Pd and Rh)", "isotope": "105Pd", "quadrupole_coupling_size_MHz": 22.8, "highest_NQR_line_MHz": 6.34}, "Pd3": {"Vzz_1e21_V_per_m2": -1.81, "asymmetry": 0.7, "Vzz_axis": "at 18° to its shortest bond (to Pd)", "isotope": "105Pd", "quadrupole_coupling_size_MHz": 28.9, "highest_NQR_line_MHz": 8.05}, "Pd4": {"Vzz_1e21_V_per_m2": -1.86, "asymmetry": 0.87, "Vzz_axis": "at 47° to its shortest bond (to Pd)", "isotope": "105Pd", "quadrupole_coupling_size_MHz": 29.7, "highest_NQR_line_MHz": 8.01}, "Ag": {"Vzz_1e21_V_per_m2": -0.68, "asymmetry": 0.62}}}, "structure": {"cell": {"a": 14.221, "b": 3.928, "c": 6.233, "beta": 105.18}, "sites": [["Rh", "2a", 0, 0, 0], ["Pd", "4i", 0.0879, 0, 0.447], ["Pd", "4i", 0.1798, 0, 0.9089], ["Pd", "4i", 0.367, 0, 0.8272], ["Pd", "4i", 0.4559, 0, 0.2729], ["Ag", "4i", 0.2736, 0, 0.3635]], "relaxed_in": "r²SCAN", "starting_structure": "a calculated one from the Alexandria database"}, "ground_state": {"method": "r²SCAN", "program": "our DFT code", "energy_above_hull_meV_per_atom": 39, "magnetic_order": "ferromagnetic"}, "notes_on_the_results": {"notes": ["By Löwdin's projections, Pd1's d orbitals hold 9.35 electrons, and dxy + dx²−y² − (dxz + dyz)/2 − dz² is +0.05, with z along the axis of Vzz; Pd3's d orbitals hold 9.32 electrons, and dxy + dx²−y² − (dxz + dyz)/2 − dz² is −0.04, with z along the axis of Vzz; Pd4's d orbitals hold 9.29 electrons, and dxy + dx²−y² − (dxz + dyz)/2 − dz² is −0.05, with z along the axis of Vzz. These counts move charge from anions to cations, so they compare only between sites with like neighbours, and to about 0.03 electron. A positive imbalance makes Vzz more positive, but uneven p orbitals, which aren't counted, often outweigh it.", "The gradient at Pd1, Pd2, Pd3 and Pd4 is what is left of large parts that cancel. In our repeats of gradients over 0.3 × 10²¹ V/m² that passed our other checks, our DFT code's and VASP's sizes differed by over a quarter at 3 of 36 sites of Pd and 12 of 55 of Pt.", "At Rh and Ag, a coarser mesh of k-points may change the gradient by up to a quarter, or by 0.04 × 10²¹ V/m² where it is small.", "Where the asymmetry is near 1, Vzz's sign and axis say little.", "The remaining notes are on the crystal's structure and ground state.", "The ground state leaves out spin–orbit coupling, which is strong on Rh, and can change or remove the moments, and with them the order and any gap."]}, "run_times": {"this_property": ["Our DFT code, r²SCAN single point with electric field gradients, 2 runs (11 atoms, spin-polarised): 83 s (600 k-points) and 2.7 min (1,250 k-points) on 16 vCPUs (Intel Xeon).", "Our DFT code, r²SCAN single point (11 atoms, 640 k-points, spin-polarised): 2.0 min on 16 vCPUs (Intel Xeon).", "Together these used 98 vCPU-minutes."]}}